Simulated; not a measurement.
{"formula": "BaCu2SnSeS3", "space_group": "P1", "property": "Pockels effect", "method": {"name": "r²SCAN perturbation theory for χ⁽²⁾, the Raman tensors and the Born charges, and r²SCAN+rVV10 finite displacements for the vibrations at Γ, in a clamped cell at 0 K and at low optical frequency", "program": "The DFT code, with our own scripts for combining those by Veithen, Gonze and Ghosez's formula", "known_error": "In our tests on three crystals whose gaps in r²SCAN are under 1.5 eV, CdSe's r was 0.9 times the measured one, GaAs's 1.4 times, and CuCl's had the wrong sign."}, "notes": ["r is in Voigt's notation, with x along a and y in the plane of a and b. Symmetry gives the entries that aren't listed, and all change sign in the inverted crystal.", "Each largest value is over all polarisations of the light and directions of the field. The field's sense, which isn't given, is the one that makes r positive, and its parts' signs follow that.", "A field E changes the refractive index n by −n³rE/2.", "Copper's filled 3d levels lie too high in r²SCAN, which often makes the gap far too narrow, so the electrons' response may be several times too large.", "The electrons' and the ions' parts are given for the six largest entries only.", "Where a cation has a lone pair, as Pb, Bi and Sn can, r²SCAN can greatly overstate the polar distortion, as it did in PbTiO₃ and Sn₂P₂S₆.", "The values leave out spin–orbit coupling.", "The remaining notes are on the crystal's structure and ground state.", "r²SCAN+rVV10 puts Cu's and Ag's filled d levels too high, so such a compound's gap is typically 0.6 to 1.1 eV too narrow, and can close."], "caution": "The crystal's structure or ground state is in some doubt; see the notes after the results.", "structure": {"cell": {"a": 6.273, "b": 6.442, "c": 6.338, "alpha": 60.68, "beta": 60.45, "gamma": 79.04}, "sites": [["Ba", "1a", 0, 0, 0], ["Cu", "1a", 0.1981, 0.6132, 0.6552], ["Cu", "1a", 0.7738, 0.3732, 0.4918], ["Sn", "1a", 0.4936, 0.4932, 0.0094], ["Se", "1a", 0.4927, 0.8483, 0.5853], ["S", "1a", 0.1379, 0.4909, 0.4174], ["S", "1a", 0.5048, 0.1598, 0.9288], ["S", "1a", 0.8502, 0.4955, 0.0648]], "relaxed_in": "r²SCAN+rVV10", "starting_structure": "a calculated one from the Open Quantum Materials Database"}, "values": {"largest_r_pm_per_V": 9.48, "largest_n3r_pm_per_V": 155, "largest_n3r_over_the_permittivity_along_the_field_pm_per_V": 15.7, "of_the_largest_r": {"light_polarised": "at θ = 86° from z and φ = −109° from x", "field": "at θ = 88° from z and φ = 64° from x", "electrons_part_pm_per_V": 8.26, "ions_part_pm_per_V": 1.22, "clamped_permittivity_along_the_field": 10.4, "vibrations_that_give_most": [{"frequency_cm-1": 76, "part_pm_per_V": 0.98, "kinetic_energy": "39% on Cu, 30% on Sn and 20% on Se"}, {"frequency_cm-1": 324, "part_pm_per_V": -0.66, "kinetic_energy": "87% on S"}, {"frequency_cm-1": 100, "part_pm_per_V": 0.44, "kinetic_energy": "31% on Sn, 28% on Cu, 22% on Ba and 11% on Se"}]}, "of_the_largest_n3r": {"light_polarised": "at θ = 74° from z and φ = 58° from x", "field": "at θ = 59° from z and φ = −97° from x", "refractive_index": 2.651, "r_pm_per_V": 8.32, "electrons_part_pm_per_V": 6.28, "ions_part_pm_per_V": 2.04, "vibrations_that_give_most": [{"frequency_cm-1": 324, "part_pm_per_V": -1.36, "kinetic_energy": "87% on S"}, {"frequency_cm-1": 76, "part_pm_per_V": 0.95, "kinetic_energy": "39% on Cu, 30% on Sn and 20% on Se"}]}, "r_pm_per_V": {"r22": 7.03, "r43": -6.73, "r32": -5.93, "r11": -4.4, "r21": 4.39, "r62": 3.71, "r51": -3.17, "r13": -2.43, "r52": -1.32, "r33": 1.28, "r63": -1.28, "r41": -0.85, "r31": -0.69, "r61": 0.62, "r23": 0.4, "r53": 0.4, "r12": 0.33, "r42": 0.24}, "electrons_parts_pm_per_V": {"r22": 5.75, "r43": -5.97, "r32": -4.29, "r11": -3.4, "r21": 4.27, "r62": 2.98}, "ions_parts_pm_per_V": {"r22": 1.28, "r43": -0.76, "r32": -1.64, "r11": -1.0, "r21": 0.12, "r62": 0.72}, "refractive_indices_for_light_polarised": {"at θ = 69° from z and φ = −80° from x": 2.338, "at θ = 64° from z and φ = 180° from x": 2.702, "at θ = 34° from z and φ = 44° from x": 2.89}}, "ground_state": {"method": "r²SCAN+rVV10", "program": "dft", "energy_above_hull_meV_per_atom": 34, "magnetic_order": "none"}, "notes_on_the_results": {"notes": ["The electrons' response keeps r²SCAN's own gap, which is about 1.2 eV on its k-mesh, though a mesh can miss the band edges. The cell is clamped, as above its acoustic resonances, so the part that a piezoelectric strain adds is left out.", "The ratio of n³r to the clamped permittivity along the field is largest for about the same light and field as n³r. That permittivity is 9.85.", "The remaining notes are on the crystal's structure and ground state.", "The crystal's relaxation moved far from the starting structure."]}, "run_times": {"this_property": ["r²SCAN DFPT Raman tensors and χ⁽²⁾ with their ground state (8 atoms, 4×4×4 k-mesh, 8×8×8 k-mesh for the density and further k-points of its own for the field's response): 11 min on 16 vCPUs (Intel Xeon).", "r²SCAN+rVV10 finite-difference Γ-point phonons with their ground state (8 atoms, 5×5×5 k-mesh): 3.3 min on 16 vCPUs (AMD EPYC).", "r²SCAN DFPT permittivity and Born charges with their ground state (8 atoms, 5×5×5 k-mesh, further k-points of its own for the field's response): 1.9 min on 16 vCPUs (AMD EPYC).", "Together these used 4.4 vCPU-hours."]}}